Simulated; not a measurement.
{"formula": "Fe6AlGe", "space_group": "P4/mmm", "property": "surface energy and work function", "of": {"face": "(1 1 2)", "termination": "Fe6AlGe, with Fe6AlGe at 2.11 Å beneath it as cut"}, "method": {"name": "r²SCAN on a slab", "program": "dft", "known_error": "In our r²SCAN tests on four faces of Fe and Ni, work functions were 0.25 to 1.0 eV too low, and Fe's mean surface energy matched measurement; other magnets' are untested."}, "notes": ["The slab was started in the crystal's magnetic order, and no other was tried at the face.", "The surface stress is rough: in our test on one face of a metal, it went from 0.8 to 1.9 N/m with the mesh and the thickness.", "The moments are sizes, for each element's outermost atoms, however deep those lie. Each is within a sphere whose radius is about 0.4 of its atom's shortest bond, so a change in that bond at the face changes the value by that alone.", "The cut breaks 26.0 Fe–Fe (2.58 Å), 13.0 Fe–Al (2.58 Å) and 13.0 Fe–Ge (2.58 Å) bonds per nm², for the two new faces together.", "The slab is bare and stoichiometric. A learned potential (PET-OMat) chose its cut and starting positions, from which r²SCAN relaxed it. A reconstruction may have been missed, and no other thickness was tried.", "The remaining notes are on the crystal's structure and ground state.", "r²SCAN puts the magnetic metals Cr, Fe and Co too low in energy beside many of their compounds, so one that has been made can seem unstable, most of all where that element is among its competing phases.", "r²SCAN can give a metal moments that are too large, or that the real one lacks, and can choose the wrong order."], "structure": {"cell": {"a": 3.646, "c": 7.302}, "sites": [["Fe", "1a", 0, 0, 0], ["Fe", "1b", 0, 0, 0.5], ["Fe", "4i", 0, 0.5, 0.2503], ["Al", "1c", 0.5, 0.5, 0], ["Ge", "1d", 0.5, 0.5, 0.5]], "relaxed_in": "r²SCAN", "starting_structure": "a calculated one, made by putting other elements into a structure from the Materials Project or the Crystallography Open Database and relaxing it with the learned potential PET-OMat", "slab": {"atoms": 40, "thickness_A": 10.5, "surface_cell": {"a": 5.16, "b": 8.94, "gamma": 90.0}}}, "values": {"surface_energy_J_per_m2": 1.98, "work_function_eV": 4.69, "tensile_surface_stress_averaged_over_directions_N_per_m": 2.6, "outer_atoms_move_out_from_slab_middle_A": {"Fe": {"least": -0.12, "greatest": -0.02}, "Ge": 0.26, "Al": 0.23}, "moment_within_spheres_of_topmost_atoms_μB": {"Fe": 2.79}, "their_moment_within_spheres_in_the_crystal_μB": {"Fe": 2.62}}, "ground_state": {"method": "r²SCAN", "program": "dft", "energy_above_hull_meV_per_atom": 5, "magnetic_order": "ferromagnetic"}, "run_times": {"this_property": ["The learned potential PET-OMat, first guess at the structure, which DFT may not use (8 atoms): 7 s on 4 vCPUs (AMD EPYC).", "The learned potential PET-OMat, screening and relaxations of candidate slabs, 3 runs (at most 96 atoms): from 18 s (1 face) to 2.2 min (13 faces) on 16 vCPUs (AMD EPYC), summing to 3.3 min.", "r²SCAN relaxation in a fixed cell, 3 runs (spin-polarised, cell with vacuum): from 30 s (16 atoms, 100 k-points, 5 steps) to 1.7 min (40 atoms, 35 k-points, 6 steps) on 16 vCPUs (AMD EPYC), summing to 3.5 min.", "r²SCAN single point, 5 runs (spin-polarised): from 11 s (8 atoms, 2,025 k-points) to 2.2 min (40 atoms, 77 k-points, cell with vacuum) on 16 vCPUs (AMD EPYC), summing to 4.7 min.", "r²SCAN single point (8 atoms, 2,387 k-points, spin-polarised): 2.8 min on 4 vCPUs (Intel Xeon 6975P-C).", "Together these used 3.2 vCPU-hours.", "These runs were for 3 cuts of its faces together."]}}